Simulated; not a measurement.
{"formula": "Pd2As2O7", "space_group": "C2/m", "property": "spin–orbit splittings at the band edges", "method": {"name": "r²SCAN with spin–orbit coupling", "program": "dft", "known_error": "In our tests on 11 semiconductors with no atom heavier than tellurium, r²SCAN's split-off energies were typically 5% under the measured ones (in Carrier and Wei, arXiv:cond-mat/0403409), while its gaps are usually too narrow, and its spin splittings have had only one test against measurement (Sakano et al., arXiv:1205.3005)."}, "notes": ["The bands, and so the gap, were made self-consistent with spin–orbit coupling, with no atom moved.", "The crystal has an inversion, which with time reversal keeps every level twofold, so no band's spins are split.", "Coordinates of k are in the reciprocal axes of the conventional cell."], "caution": "The crystal's structure or ground state is in some doubt; see the notes after the results.", "structure": {"cell": {"a": 8.727, "b": 8.612, "c": 4.568, "beta": 114.94}, "sites": [["Pd", "4g", 0, 0.3167, 0], ["As", "4i", 0.1735, 0, 0.4118], ["O", "2c", 0, 0, 0.5], ["O", "4i", 0.3447, 0, 0.7783], ["O", "8j", 0.1795, 0.1599, 0.2104]], "relaxed_in": "r²SCAN", "starting_structure": "a calculated one from the Alexandria database"}, "values": {"r²SCAN_gap_without_the_coupling_eV": 1.04, "r²SCAN_gap_with_the_coupling_eV": 1.03, "valence_top_at": "zone-boundary point k = (1, 0, −0.5)", "conduction_bottom_at": "zone-boundary point k = (1, 0, −0.5)", "valence_spin_splitting_meV": 0, "valence_spin_splitting_coefficient_α_eV_Å": 0, "conduction_spin_splitting_meV": 0, "conduction_spin_splitting_coefficient_α_eV_Å": 0}, "ground_state": {"method": "r²SCAN", "program": "dft", "energy_above_hull_meV_per_atom": 105, "magnetic_order": "none"}, "notes_on_the_results": {"notes": ["Without the coupling, neither edge is a threefold level that lies clear of the other bands, so no split-off energy is given.", "The remaining notes are on the crystal's structure and ground state.", "Another structure of this formula, one built by analogy with a form of Pd₂P₂O₇, in space group C2/c, lies 52 meV per atom below the crystal.", "In our tests on compounds of Rh, Ir, Pd, Pt or Au with oxygen or a halogen, so narrow a gap in r²SCAN was typically 45 to 65% narrower than HSE06's, which may itself be too wide."]}, "run_times": {"this_property": ["r²SCAN+SOC single point with band energies (11 atoms, 75 k-points, with a search for the band edges over many further k-points): 12 s on 16 vCPUs (AMD EPYC)."]}}